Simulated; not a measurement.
{"formula": "Cr2GaC", "space_group": "P6_3/mmc", "property": "Raman spectrum", "method": {"name": "harmonic modes at Γ, from force constants by displacements in r²SCAN", "program": "The DFT code, with our own scripts for the modes and their symmetries", "known_error": "In our tests on 8 metals, half of 23 measured Raman lines were met within 2.1%, but three were 13 to 15% off."}, "notes": ["The lines' areas aren't calculated.", "Scattering by magnons is left out.", "The k-points can move a metal's low modes far: in our tests a denser mesh raised one by half in one metal, and made a large imaginary one real in another.", "The remaining notes are on the crystal's structure and ground state.", "r²SCAN can give a metal moments that are too large, or that the real one lacks, and can choose the wrong order."], "caution": "Some of these results are doubtful; see the notes after them.", "structure": {"cell": {"a": 2.963, "c": 12.474}, "sites": [["Cr", "4f", "1/3", "2/3", 0.5834], ["Ga", "2c", "1/3", "2/3", 0.25], ["C", "2a", 0, 0, 0]], "relaxed_in": "r²SCAN", "starting_structure": "a calculated one from the Materials Project"}, "values": {"lines_allowed_by_symmetry": 4, "strongest_line_cm-1": null, "strongest_line_percent_of_area": null, "strongest_line_efficiency_1e-9_per_cm_per_sr": null, "total_efficiency_1e-9_per_cm_per_sr": null, "lines": [{"frequency_cm-1": 93, "symmetry": "E2g", "kinetic_energy_and_motion": "Ga 99%"}, {"frequency_cm-1": 248, "symmetry": "E2g", "kinetic_energy_and_motion": "Cr 99%"}, {"frequency_cm-1": 250, "symmetry": "E1g", "kinetic_energy_and_motion": "Cr 100%"}, {"frequency_cm-1": 326, "symmetry": "A1g", "kinetic_energy_and_motion": "Cr 100%"}], "optical_modes_by_where_symmetry_allows_them": {"Raman": "A1g + E1g + 2E2g", "infrared": "2A2u + 2E1u", "neither Raman nor infrared": "2B1g + 2B2u + 2E2u"}}, "ground_state": {"method": "r²SCAN", "program": "dft", "energy_above_hull_meV_per_atom": 0, "magnetic_order": "antiferromagnetic"}, "notes_on_the_results": {"notes": ["In r²SCAN the crystal has no gap, so any laser would be in resonance.", "A separate calculation of its harmonic spectrum, by frozen waves, found no imaginary mode at its own wavevectors."]}, "run_times": {"this_property": ["r²SCAN finite-difference Γ-point phonons with their ground state (8 atoms, 1,156 k-points, spin-polarised): 5.7 min on 16 vCPUs (AMD EPYC)."]}}